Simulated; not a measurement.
{"formula": "Sr2NiPdN", "space_group": "P4/mmm", "property": "electric field gradients and quadrupole couplings", "method": {"name": "r²SCAN", "program": "our DFT code", "known_error": "In our tests on 74 crystals, 83 quadrupole couplings of various elements lay typically 10% from the measured ones, and within 25% four times in five, though small ones can be far off."}, "notes": ["The gradients are for atoms at rest. Vzz is the tensor's principal value of largest size. A coupling is the size of eQVzz/h, for the isotope's tabulated quadrupole moment Q (Stone, IAEA, INDC(NDS)-0833, 2021).", "The gradient at Ni is less sure than the known error says. In our repeats of gradients over 0.3 × 10²¹ V/m² that passed our other checks, our DFT code's and VASP's sizes differed by over a quarter at 17 of 48 sites of Ni and 12 of 44 of Ir, against 4% of all others."], "caution": "Some of these results are doubtful; see the notes after them.", "structure": {"cell": {"a": 5.349, "c": 3.537}, "sites": [["Sr", "2e", 0, 0.5, 0.5], ["Ni", "1a", 0, 0, 0], ["Pd", "1c", 0.5, 0.5, 0], ["N", "1b", 0, 0, 0.5]], "relaxed_in": "r²SCAN", "starting_structure": "a calculated one from the Alexandria database"}, "values": {"sites": {"Sr": {"Vzz_1e21_V_per_m2": -11.0, "asymmetry": 0.69, "isotope": "87Sr", "quadrupole_coupling_size_MHz": 80.9, "highest_NQR_line_MHz": 13.0}, "Ni": {"Vzz_1e21_V_per_m2": -2.51, "asymmetry": 0.0, "isotope": "61Ni", "quadrupole_coupling_size_MHz": 9.84, "highest_NQR_line_MHz": 4.92}, "Pd": {"Vzz_1e21_V_per_m2": null}, "N": {"Vzz_1e21_V_per_m2": -2.2, "asymmetry": 0.0, "Vzz_axis": "along c (towards a neighbouring Ni)", "isotope": "14N", "quadrupole_coupling_size_MHz": 1.09, "highest_NQR_line_MHz": 0.816}}}, "ground_state": {"method": "r²SCAN", "program": "our DFT code", "energy_above_hull_meV_per_atom": 51, "magnetic_order": "none"}, "notes_on_the_results": {"notes": ["In 10²¹ V/m², Vzz comes out as −5.57 (asymmetry 0.00) at Pd. That isn't given as a value, since it's what is left of large parts that cancel, on which our codes have disagreed.", "By Löwdin's projections, N's p orbital along the axis of Vzz holds 1.47 electrons, and the two across it 1.40 each on average. These counts move charge from anions to cations, so they compare only between sites with like neighbours, and to about 0.03 electron. In our tests an imbalance of under 0.2 electron followed the gradient poorly.", "At Sr and Ni, a coarser mesh of k-points may change the gradient by up to a quarter, or by 0.04 × 10²¹ V/m² where it is small."]}, "run_times": {"this_property": ["Our DFT code, r²SCAN single point with electric field gradients, 2 runs (5 atoms): 21 s (1,800 k-points) and 37 s (3,872 k-points) on 4 vCPUs (AMD EPYC).", "Our DFT code, r²SCAN single point (5 atoms, 882 k-points): 16 s on 4 vCPUs (AMD EPYC).", "Together these used 4.9 vCPU-minutes."]}}